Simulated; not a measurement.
{"formula": "Ba3MnN3", "space_group": "P6_3/m", "property": "electric field gradients and quadrupole couplings", "method": {"name": "r²SCAN", "program": "dft", "known_error": "In our tests on 74 crystals, none a known magnet or with a U, 83 quadrupole couplings lay typically 10% from the measured ones, but small ones can be far off, and in four salts with nearly degenerate d orbitals Fe's Mössbauer splittings were mostly 1.6 to 3 times too large."}, "notes": ["The gradients are for atoms at rest. Vzz is the tensor's principal value of largest size. A coupling is the size of eQVzz/h, for the isotope's tabulated quadrupole moment Q (Stone, IAEA, INDC(NDS)-0833, 2021).", "The gradients are those of the magnetic state, whose order, uneven filling of the orbitals or slight distortion can give a site a gradient or an asymmetry that the structure's symmetry forbids. Where it makes a site's atoms differ, the largest is given. An NQR line leaves out the hyperfine field of that order, which would split it.", "The remaining notes are on the crystal's structure and ground state.", "r²SCAN can give a metal moments that are too large, or that the real one lacks, and can choose the wrong order."], "caution": "Some of these results are doubtful; see the notes after them.", "values": {"sites": {"Ba": {"Vzz_1e21_V_per_m2": 8.22, "asymmetry": 0.06, "isotope": "137Ba", "quadrupole_coupling_size_MHz": 46.9, "highest_NQR_line_MHz": 23.5}, "Mn": {"Vzz_1e21_V_per_m2": 4.73, "asymmetry": 0.0, "Vzz_axis": "along c", "isotope": "55Mn", "quadrupole_coupling_size_MHz": 37.8, "highest_NQR_line_MHz": 11.3}, "N": {"Vzz_1e21_V_per_m2": 2.44, "asymmetry": 0.41, "isotope": "14N", "quadrupole_coupling_size_MHz": 1.21, "highest_NQR_line_MHz": 1.03}}}, "structure": {"cell": {"a": 8.193, "c": 5.479}, "sites": [["Ba", "6h", 0.3625, 0.0833, 0.25], ["Mn", "2c", "1/3", "2/3", 0.25], ["N", "6h", 0.1332, 0.683, 0.25]], "relaxed_in": "r²SCAN", "starting_structure": "a calculated one from the Materials Project"}, "ground_state": {"method": "r²SCAN", "program": "dft", "energy_above_hull_meV_per_atom": 0, "magnetic_order": "antiferromagnetic"}, "notes_on_the_results": {"notes": ["By Löwdin's projections, Mn's d orbitals hold 5.55 electrons, and dxy + dx²−y² − (dxz + dyz)/2 − dz² is −0.60, with z along the axis of Vzz. These counts move charge from anions to cations, so they compare only between sites with like neighbours, and to about 0.03 electron. A positive imbalance makes Vzz more positive, but uneven p orbitals, which aren't counted, often outweigh it.", "At Ba and N, a coarser mesh of k-points may change the gradient by up to a quarter, or by 0.04 × 10²¹ V/m² where it is small.", "The remaining notes are on the crystal's structure and ground state.", "Without a U, r²SCAN may turn an insulating nitride with moments into a metal: in our tests HSE06 opened a gap of over 0.3 eV in 12 of 40 such metals."]}, "run_times": {"this_property": ["r²SCAN single point with electric field gradients, 2 runs (14 atoms, spin-polarised): 24 s (324 k-points) and 51 s (768 k-points) on 16 vCPUs (AMD EPYC).", "r²SCAN single point (14 atoms, 324 k-points, spin-polarised): 33 s on 16 vCPUs (AMD EPYC).", "Together these used 29 vCPU-minutes."]}}